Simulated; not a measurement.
{"material": "amorphous Si₅₂B₄₈ oxynitride with 10% N", "family": "silicate glasses and oxynitrides", "design": {"base": "Si", "second": "B", "second_percent": 48, "third": null, "third_percent": 0, "fourth": null, "fourth_percent": 0, "nitrogen": 10}, "nominal_atomic_percent": {"B": 17.94, "N": 6.26, "O": 56.37, "Si": 19.43}, "method": "The learned potential PET-MAD-S 1.6 cooled 6 melts of about 99 atoms (starting temperature 4200 to 4500 K) at 110 to 120 K/ps, with its pressure corrected to DFT's, to 45% of their starting temperature, and then to 300 K in a few ps. r²SCAN+rVV10 then relaxed each glass's atoms and volume at 0 K. Springs kept the hot anions from pairing. So fast a quench leaves more disorder than a real glass has, and the composition may really crystallise or unmix. VASP then calculated the cells in r²SCAN+rVV10 at one k-point, without spin. A cell counts as relaxed if no force is over 0.15 eV/Å. A learned potential proposes how the ions follow a strain or a field, and directions in which it slides are pinned. That can leave one cell's modulus a fifth too high. The moduli are Voigt's averages, an upper bound. Neighbours are counted within 1.32 times the cation's usual distance to its three nearest anions, and their means are over the cations. The mean bond length averages each kind of bond's median. The formation energy is from the elements' crystals and molecules, whose runs had their own cutoff and k-meshes, with no correction. The electrons' responses are plain r²SCAN's. The spectrum is of independent electrons on a finer mesh, with the empty bands raised by HSE06's shift. Tauc's line is fitted where α is 30,000 to 200,000 per cm, and no gap is given where it ends well below the cells' lowest transitions. The index is at 633 nm, from ε∞ in a finite field, with that spectrum's dispersion.", "check_against_measurements": {"summary": "Against measurements on dense films and bulk glasses of oxides and oxynitrides, this method's mean error, and its root-mean-square error in a change, were: density 1% low and 5% (45 cases); Young's modulus 18% low and 21% (29 cases); index 1% high and 3% (34 cases); dielectric constant κ 3% low and 37% (76 cases); Tauc gap 13% low and 23% (31 cases, and 1 with no value). Over amorphous materials of all sorts, they were 1% high and 2% for 50 bond lengths, and 1% high and 13% for 53 coordination numbers. No formation energy or thermal conductivity was compared.", "properties": {"density": {"bar": "met", "least_change_taken_as_resolved": "12%"}, "Young's modulus": {"bar": "missed, with an error in a change of 21% (23% among films), against a bar of 11% and 64% for predicting no change", "least_change_taken_as_resolved": "26%"}, "refractive index": {"bar": "missed, with an error in a change of 4.1% among films, against a bar of 3.5% and 19% for predicting no change", "least_change_taken_as_resolved": "7%"}, "dielectric constant κ": {"bar": "missed, with an error in a change of 37% (45% among films), against a bar of 15% and 90% for predicting no change", "least_change_taken_as_resolved": "57%"}, "Tauc gap": {"bar": "missed, with an error in a change of 23%, against a bar of 9% and 39% for predicting no change", "least_change_taken_as_resolved": "26%"}, "mean bond length": {"bar": "missed, with an error in a change of 2.7% among films, against a bar of 2% and 22% for predicting no change", "least_change_taken_as_resolved": "4%"}, "mean coordination number": {"bar": "missed, with an error in a change of 13% (15% among films), against a bar of 10% and 69% for predicting no change", "least_change_taken_as_resolved": "17%"}}}, "caution": "Some of these results are doubtful; see the notes after them.", "density_g_per_cm3": {"mean": 2.051, "standard_error": 0.045, "cells": 6}, "youngs_modulus_gpa": {"mean": 44.568, "standard_error": 4.184, "cells": 5}, "refractive_index": {"mean": 1.496, "standard_error": 0.014, "cells": 4}, "static_dielectric_constant": {"mean": 3.755, "standard_error": 0.119, "cells": 4}, "tauc_gap_ev": {"mean": 6.456, "standard_error": 0.224, "cells": 4}, "mean_coordination": {"mean": 3.468, "standard_error": 0.015, "cells": 6}, "mean_bond_length_angstrom": {"mean": 1.531, "standard_error": 0.001, "cells": 6}, "formation_energy_ev_per_atom": {"mean": -2.542, "standard_error": 0.012, "cells": 6}, "reuss_lower_bound_on_youngs_modulus_gpa": 34.82, "neighbours": {"B": {"N": {"number": 0.458, "median_distance_angstrom": 1.443}, "O": {"number": 2.439, "median_distance_angstrom": 1.368}}, "N": {"B": {"number": 1.324, "median_distance_angstrom": 1.443}, "Si": {"number": 1.432, "median_distance_angstrom": 1.719}}, "O": {"B": {"number": 0.779, "median_distance_angstrom": 1.368}, "Si": {"number": 1.215, "median_distance_angstrom": 1.621}}, "Si": {"N": {"number": 0.461, "median_distance_angstrom": 1.719}, "O": {"number": 3.539, "median_distance_angstrom": 1.621}}}, "spectrum": {"note": "Near and below the gap it includes the defect states that so fast a quench leaves.", "photon_energy_ev": [5.5, 6.0, 6.5, 7.0, 7.5, 8.0, 8.5, 9.0, 9.5], "epsilon_2": [0.005, 0.018, 0.035, 0.216, 0.166, 0.466, 0.439, 0.811, 1.245]}, "notes_on_the_results": {"known_limit": "Over the 6 cells of amorphous Si₅₂B₄₈ oxynitride with 10% N, 11 of the 107 B atoms have only two neighbours. The learned potential's fast quench often leaves such atoms, so boron's coordination here, and the properties that depend on it, needn't be a real glass's.", "remarks": ["Cell 4 gave no elastic constants. They came out unstable, which this method's noise can cause.", "HSE06's highest filled and lowest empty levels at Γ, which may be a defect's, lie 6.23, 5.79, 4.96, 6.39 eV apart in the cells. It puts the six levels on each side of the gap 0.99 eV further apart, on average, than r²SCAN does.", "Tauc's line is fitted to the cells' mean r²SCAN spectrum of independent electrons, raised by that much, where α is 30,000 to 200,000 cm⁻¹. α first reaches 10,000 cm⁻¹ at 6.10 eV and 100,000 cm⁻¹ at 8.00 eV.", "The cells' own indices are 1.533, 1.492, 1.491, 1.465, and those cells' mean density is 2.053 g/cm³."]}, "run_times": ["melt and quench on the learned potential PET-MAD-S 1.6 (with VASP's single points, to correct its pressure), 5 runs (99 atoms): 5,879 to 7,565 s each on 4 vCPUs (AMD EPYC).", "r²SCAN+rVV10 relaxation in VASP, 6 runs (99 atoms): 310 to 916 s each on 16 vCPUs (AMD EPYC, Intel Xeon).", "r²SCAN response to a field in VASP, 4 runs (99 atoms): 1,135 to 1,416 s each on 16 vCPUs (AMD EPYC).", "r²SCAN+rVV10 force constants in VASP, 4 runs (99 atoms): 472 to 605 s each on 16 vCPUs (AMD EPYC, Intel Xeon).", "r²SCAN+rVV10 elastic constants in VASP, 5 runs (99 atoms): 408 to 1,152 s each on 16 vCPUs (AMD EPYC, Intel Xeon).", "HSE06 levels in VASP, 4 runs (99 atoms): 105 to 149 s each on 16 vCPUs (AMD EPYC, Intel Xeon).", "r²SCAN optical spectrum in VASP, 4 runs (99 atoms): 185 to 406 s each on 16 vCPUs (AMD EPYC, Intel Xeon).", "r²SCAN response to a field in VASP (again, by damped steps, as the Born charges had missed their sum rule), 3 runs (99 atoms): 1,149 to 2,005 s each on 16 vCPUs (AMD EPYC, Intel Xeon).", "melt and quench on the learned potential PET-MAD-S 1.6 (99 atoms): 4,708 s on 4 vCPUs (AMD EPYC).", "r²SCAN+rVV10 elastic constants in VASP, with no result: 912 s on 16 vCPUs (AMD EPYC)."]}